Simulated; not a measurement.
{"formula": "InAs", "space_group": "F-43m", "property": "the optical frequencies, with the atoms that move in each", "method": {"name": "lattice dynamics at Γ, starting from the crystal as relaxed in BEEF-vdW", "program": "VASP 6.6.1", "run_in": "BEEF-vdW", "as_run": ["VASP calculated the vibrations at Γ from displacements in BEEF-vdW, for the relaxed crystal."], "in_general": "The harmonic frequencies at the zone centre of the primitive cell are calculated in the ground state's own method and magnetic order, for a metal or an insulator. They leave out the longitudinal shift, anharmonicity and the rest of the zone, so they can't show that a crystal is stable. Against 15 or more crystals' measurements, r²SCAN's and HSE06's highest frequency was typically 2 or 3% off, more if soft. Our DFT code gives the force constants, or VASP the forces on displaced atoms, from which our own scripts take them. The scripts impose the crystal's symmetry and the acoustic sum rule, and find the modes."}, "notes": ["VASP calculated the vibrations at Γ from displacements in BEEF-vdW, for the relaxed crystal."], "values": {"lowest_optical_vibration_at_Γ_in_cm⁻¹": 196, "highest_vibration_at_Γ_without_the_longitudinal_shift_in_cm⁻¹": 196}, "structure": {"cell": {"a": 6.231}, "sites": [["In", "4a", 0, 0, 0], ["As", "4c", 0.25, 0.25, 0.25]], "relaxed_in": "BEEF-vdW", "starting_structure": "a measured one from the Crystallography Open Database"}, "notes_on_the_results": {"notes": ["Optical vibrations at Γ in cm⁻¹: 196 (×3). Its kinetic energy is 61% As and 39% In.", "Each element's frequency in cm⁻¹, if one of its atoms moved in every primitive cell, all in step, with the other atoms held, as a root mean square over sites and directions: In 123 and As 153. The root mean square of all the frequencies at Γ, with the three acoustic ones as zero, is 139 cm⁻¹."]}, "run_times": {"this_calculation": ["VASP, BEEF-vdW forces in one displaced cell for Γ phonons, 2 runs (2 atoms, 15×15×15 k-mesh): 1.8 to 2.9 min each on 16 vCPUs (AMD EPYC)."]}}